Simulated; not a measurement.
{"formula": "Ni3Ti3Te2O16", "space_group": "Cm", "property": "effective masses", "method": {"name": "r²SCAN+U without spin–orbit coupling or phonons, as the bare bands' conductivity masses, averaged over each edge's carriers at 300 K", "program": "The DFT code and BoltzTraP2 26.3.1"}, "notes": ["A carrier's mass is the harmonic mean over directions.", "The distance to the next band is the least at one k-point, among the states within 0.1 eV of the edge.", "A density-of-states mass is that of one band with both spins which would hold as many carriers.", "The moments are held in their order, which a real crystal may have lost at 300 K. Another order, even of nearly the same energy, can halve or double a heavy mass.", "Values are capped at 50 mₑ. A heavier mass is only rough, and the interpolation's noise can make it far too light.", "These masses can depend strongly on the U, and with the same U two codes differed by a quarter in one of our tests. Real carriers in such a crystal may hop as small polarons, which are left out.", "Coordinates of k are in the reciprocal axes of the conventional cell.", "The remaining notes are on the crystal's structure and ground state.", "In our tests on oxides of divalent Mn or Ni, the gap in r²SCAN with a U was mostly too narrow, by up to 1.8 eV.", "r²SCAN+U can choose the wrong magnetic order, or give one to a crystal that really has none."], "caution": "Some of these results are doubtful; see the notes after them.", "values": {"electron_mass_mₑ": 3.5, "electron_masses_by_direction_mₑ": {"along b": 1.2, "at 6° from a": "over 50", "at 6° from the normal to the ab plane": "over 50"}, "electron_density_of_states_mass_mₑ": 6.6, "effective_density_of_conduction_states_at_300_K_per_cm3": 4.2e+20, "conduction_bottom_at": "near k = (0.22, 0.48, 0.17)", "distance_to_the_next_conduction_band_of_its_spin_eV": 0.25, "distance_to_the_conduction_bottom_of_the_other_spin_eV": 1.64, "hole_mass_mₑ": 3.8, "hole_masses_by_direction_mₑ": {"along a": 2.3, "along b": 3.2, "along c": 24}, "hole_density_of_states_mass_mₑ": 4.2, "effective_density_of_valence_states_at_300_K_per_cm3": 2.2e+20, "valence_top_at": "zone-boundary point k = (0.5, 0.5, 0)", "distance_to_the_next_valence_band_of_its_spin_eV": 0.24, "distance_to_the_valence_top_of_the_other_spin_eV": 0.54}, "structure": {"cell": {"a": 10.315, "b": 5.848, "c": 9.12, "beta": 90.9}, "sites": [["Ni", "2a", 0, 0, 0], ["Ni", "4b", 0.0824, 0.2536, 0.5023], ["Ti", "2a", 0.3303, 0, 0.5121], ["Ti", "4b", 0.2579, 0.2512, 0.0043], ["Te", "2a", 0.5099, 0, 0.7782], ["Te", "2a", 0.8461, 0, 0.2832], ["O", "2a", 0.0089, 0, 0.3867], ["O", "2a", 0.1632, 0, 0.5951], ["O", "2a", 0.1769, 0, 0.093], ["O", "2a", 0.3546, 0, 0.9005], ["O", "2a", 0.5058, 0, 0.4069], ["O", "2a", 0.6468, 0, 0.6306], ["O", "2a", 0.6979, 0, 0.1421], ["O", "2a", 0.8231, 0, 0.895], ["O", "4b", 0.0891, 0.2639, 0.8904], ["O", "4b", 0.2687, 0.2619, 0.397], ["O", "4b", 0.4066, 0.2767, 0.1432], ["O", "4b", 0.4249, 0.2145, 0.6444]], "relaxed_in": "r²SCAN+U (U = 2.4 eV on Ni and 1.4 eV on Ti)", "starting_structure": "a calculated one from the Alexandria database"}, "ground_state": {"method": "r²SCAN+U", "program": "dft", "energy_above_hull_meV_per_atom": 123, "magnetic_order": "ferromagnetic", "kind_of_order_is_decided_in_this_method": false}, "notes_on_the_results": {"notes": ["The conduction band comes within 0.02 eV of its bottom at the zone-boundary point k = (0.5, 0.5, 0) too.", "Electrons, whose edge lies at a point near k = (0.22, 0.48, 0.17): 1.19 mₑ along b, 89 at 6° from a and 260 at 6° from the normal to the ab plane, with a harmonic mean of 3.51. Their band comes within 0.02 eV of that edge at the zone-boundary point k = (0.5, 0.5, 0), where the gap counts as direct. Their density-of-states mass, that of one band with both spins which would hold as many carriers as all their valleys do, is 6.57 mₑ. At the edge's own wavevector, the next band of its spin lies 0.30 eV higher. Among the states within 0.1 eV of the edge, that vertical distance falls to about 0.25 eV. The other spin's edge lies about 1.64 eV higher.", "The gap of these bands, 0.43 eV, is well under HSE06's, 1.64, but HSE06 can overstate the gaps of such compounds, so either may be the nearer.", "The real crystal may be a metal, without these band edges.", "The remaining notes are on the crystal's structure and ground state.", "The magnetic order is undecided, since the lowest states are too close to rank with confidence."], "on_the_method": {"known_error": "We have no test on magnets or on bands as narrow as its electrons' and holes', whose masses depend strongly on the functional and the U, and whose real carriers often hop as small polarons."}}, "run_times": {"this_property": ["r²SCAN+U single point with band energies, 6 runs (24 atoms, 160 k-points, spin-polarised): from 36 s (bands at 1 k-point) to 2.9 min (bands at 320 k-points) on 16 vCPUs (AMD EPYC), summing to 11 min.", "BoltzTraP2, band interpolation and Boltzmann transport (24 atoms, 6 bands, 572 irreducible k-points): 6 s on 4 vCPUs (Intel Xeon).", "Together these used 3.1 vCPU-hours."]}}